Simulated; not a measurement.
{"formula": "Ba4Ir", "space_group": "Fdd2", "property": "plasma frequency and Fermi velocity", "method": {"name": "r²SCAN", "program": "The DFT code and BoltzTraP2 26.3.1", "known_error": "In our tests on 28 metals, its plasma frequencies missed the measured ones by 13% in the median and were mostly too high, most of all in the magnets Fe and FeSn, at 1.7 and 2.6 times the measured."}, "notes": ["BoltzTraP2 interpolated the bands from 200 irreducible k-points. The sums over the Fermi surface are at 300 K, without spin–orbit coupling. The plasma frequency is Drude's, unscreened. All electrons are taken to have one mean free path λ, which isn't calculated. Correlations that make electrons heavier are left out.", "These are the figures of the magnetic order that is given, and can change much with that order.", "The remaining notes are on the crystal's structure and ground state.", "r²SCAN can give a metal moments that are too large, or that the real one lacks, and can choose the wrong order."], "caution": "The crystal's structure or ground state is in some doubt; see the notes after the results.", "values": {"plasma_frequency_eV": 1.78, "rms_fermi_velocity_1e5_m_per_s": 3.36, "resistivity_times_mean_free_path_1e-16_ohm_m2": 54.3, "lowest_plasma_frequency_eV": 1.66, "highest_plasma_frequency_eV": 1.89, "resistivity_times_mean_free_path_along_best_axis_1e-16_ohm_m2": 47.0, "resistivity_times_mean_free_path_along_worst_axis_1e-16_ohm_m2": 61.2, "spin_polarisation_of_current_percent": 1}, "structure": {"cell": {"a": 14.856, "b": 15.127, "c": 9.21}, "sites": [["Ba", "16b", 0.1076, 0.0932, 0], ["Ba", "16b", 0.1084, 0.0978, 0.4707], ["Ir", "8a", 0, 0, 0.2148]], "relaxed_in": "r²SCAN", "starting_structure": "a calculated one from the Open Quantum Materials Database"}, "ground_state": {"method": "r²SCAN", "program": "dft", "energy_above_hull_meV_per_atom": 8, "magnetic_order": "ferromagnetic", "kind_of_order_is_decided_in_this_method": false}, "notes_on_the_results": {"notes": ["The plasma frequency is 1.89 eV along a, 1.78 along c and 1.66 along b, with a root mean square of 1.78.", "The resistivity times λ is 47.0 × 10⁻¹⁶ Ω m² along a, 56.8 along c and 61.2 along b, with a harmonic mean of 54.3.", "The mean plasma frequency is 1.26 eV for the majority spin and 1.25 eV for the minority spin, which add in squares. In these sums the two spins have 0.28 and 0.27 states per eV and atom, with root-mean-square velocities of 3.34 and 3.38 × 10⁵ m/s. With one relaxation time, the current's spin polarisation is 1%, in favour of the majority spin.", "The remaining notes are on the crystal's structure and ground state.", "The crystal lies 8 meV per atom above another structure of this formula, one from OQMD in space group Cmmm.", "The magnetic order is undecided, since a rougher run with opposed spins, which are slight within the atomic spheres, ended near or below parallel spins and wasn't followed up."]}, "run_times": {"this_property": ["r²SCAN single point with band energies, 5 runs (10 atoms, 6×6×6 k-mesh, spin-polarised): from 1.7 min (bands at 40 k-points) to 4.5 min (bands at 320 k-points) on 16 vCPUs (Intel Xeon), summing to 17 min.", "BoltzTraP2, band interpolation and Boltzmann transport, 3 runs (10 atoms, 11 bands): from 3 s (40 irreducible k-points) to 4 s (200 irreducible k-points) on 4 vCPUs (AMD EPYC), summing to 10 s.", "Together these used 4.7 vCPU-hours."]}}